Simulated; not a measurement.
{"property": "adsorption energy", "adsorbate": "NF3", "adsorbate_name": "nitrogen trifluoride", "adsorbate_formula": "F3N", "surface": "bare Cu(100)", "series": ["Adsorption of fluorinating gases on bare Cu(100), changing the gas"], "definition": "The energy of the slab with one adsorbate, less those of the relaxed clean slab and the free adsorbate, so that a negative one means binding. It has no zero-point, thermal or spin–orbit term.", "method": "Plane-wave PAW DFT, with a dipole correction and Gaussian smearing of 0.2 eV, extrapolated to none. r²SCAN+rVV10 relaxed the slabs at a cutoff of 570 eV with a shifted 2×2 mesh, and their energies are single points with a shifted 4×4 mesh. rev-vdW-DF2 and vdW-DF2 each relaxed the lowest structure and its references again, with no search of its own (so a looser form may be lower in it) and with the slab scaled to its own lattice, at 510 eV (570 for vdW-DF2). The free adsorbate is in a box, at Γ with 0.01 eV of smearing. The DFT code's cutoffs are the middle of a smooth edge, and its single points have its search for lower electronic states. The slab's runs have no spin.", "slab": "The slab was cut from the bulk crystal, with 4 atomic layers. The lowest 2 are held at the bulk's places. Its cell has 64 Cu, and one adsorbate on one side, which is 0.99 per nm².", "search": "The learned potential PET-MAD with D3 and another learned potential proposed poses from 208 starts and 48 further moves. DFT took a few steps in 10 trials, and went on to relax 5. The search was for the whole molecule, and didn't look for its reactions, whose products may lie much lower. Starts were put in contact, so a barrier may lie between the gas and a structure here.", "known_errors": "Against 16 measured energies of NH₃ and small organic molecules on Cu, Ag, Au and Pt, r²SCAN+rVV10 failed our check. It missed them by 0.22 eV on average (31% of their mean), always binding too strongly, and changes between like cases by 0.22 eV (42%). The other methods' errors in the energies were 11% in rev-vdW-DF2, 34% in vdW-DF2 and 55% in RPBE (4 cases). None of those adsorbates had F. Against the RPA on its own structures, on Cu, Ru, Mo and TiN, r²SCAN+rVV10 bound molecules more strongly by 0.42 eV on average (44%, in 38 cases), and atoms and radicals by 0.45 eV (12%, in 17). rev-vdW-DF2 did so by 21% and 13%. In 70 random cases, two searches that were at least as thorough as this one differed by over 0.05 eV in five (by up to 1.2 eV, or about 50%), and in a sixth only one of them found a minimum with the molecule whole. So a lower structure is missed in a few per cent or more. In 25 cases, 1.3 to 2 times the area moved the energy by 0.02 eV on average (1%), and 0.19 at most. On ten metallic faces two more held layers moved CO's and O's energies by 0.06 eV on average (2%), and by 0.13 at most.", "adsorption_energy_eV": {"r²SCAN+rVV10": -0.28, "rev-vdW-DF2": -0.15, "vdW-DF2": -0.16}, "agreement": "The 3 functionals agree on the sign. They span 0.13 eV, or 46% of r²SCAN+rVV10's value.", "lower_product_from_another_start": {"about": "So in r²SCAN+rVV10 the whole adsorbate is at best metastable. The barrier to this wasn't calculated and may be high, and other products may lie lower.", "binding": "It is split into FN (bonded to the surface's Cu) and 2 × F (bonded to the surface's Cu). Within the adsorbate 2 F–N bonds opened.", "energy_from_the_same_zero_eV": {"r²SCAN+rVV10": -5.78, "rev-vdW-DF2": -4.95, "vdW-DF2": -5.09}}, "in_r²SCAN+rVV10": {"geometry": {"about": "A bond here is a distance within 0.4 Å of the sum of two covalent radii, or 0.3 Å with H.", "binding": "Its N is bonded to 1 Cu of the surface.", "bonds_to_the_surface": {"adsorbate N (which had bonds to 3 F) to surface Cu": {"ang": [2.38], "bond_index_ICOBI": [0.08]}}, "height_of_its_lowest_N_over_the_outermost_Cu_ang": 2.44, "its_most_changed_bonds_free_and_adsorbed_ang": {"F–N": [[1.381, 1.378], [1.381, 1.379], [1.381, 1.38]]}, "angles_free_and_adsorbed_deg": {"at its bonded N": [[101.6, 101.6, 101.6], [102.1, 102.1, 102.1]]}, "largest_move_in_the_slab_but_for_H_ang": {"Cu": 0.06}, "shortest_distance_to_its_periodic_images_ang": 7.94}, "parts_of_the_energy_eV": {"straining_the_slab": 0.01, "straining_the_adsorbate": 0.0, "joining_the_two_in_those_shapes": -0.29}, "rVV10's_term_within_the_whole_eV": -0.19, "bader_charges_e": {"net_on_the_adsorbate's_atoms": -0.05, "at_its_closest_bonds_before_and_after": {"adsorbate N (which had bonds to 3 F)": [0.88, 0.81], "surface Cu": [-0.02, 0.08]}}, "dipole_of_the_free_adsorbate_debye": 0.22, "work_function_clean_and_covered_eV": [4.66, 4.45], "d_band_centre_of_the_clean_site_from_the_fermi_level_eV": {"Cu": -2.49}, "vibrations": {"about": "Harmonic and unscaled. The slab is fixed but for atoms bonded to the adsorbate (unless 6.5 or more times as heavy as their partner), so some modes are partly the slab's. The zero-point change is with all of it fixed. The adsorbed list has only modes with over 12% of their kinetic energy on the adsorbate. Modes against the surface are rough, and those under 100 cm⁻¹ aren't listed.", "free_per_cm": [1048, 856, 853, 647, 484, 484], "adsorbed_per_cm": [976, 835, 833, 642, 480, 479, 103, 102], "change_of_zero_point_energy_on_adsorption_eV": 0.01}, "other_relaxed_structures": [{"binding": "No atom of it is within bonding distance of the surface, and it has no ordinary hydrogen bond.", "energy_from_the_same_zero_eV": -0.22}], "structure": {"about": "In Å, from the slab's nearest atom, with z along the outward normal.", "cell_ang": [[10.07, 0.0, 0.0], [0.0, 10.07, 0.0], [0.0, 0.0, 22.0]], "adsorbate": ["N -0.04 0.01 2.38", "F -1.28 -0.10 2.96", "F 0.67 -0.99 3.01", "F 0.46 1.15 2.98"], "nearest_atoms_of_the_slab": ["Cu 0.00 0.00 0.00", "Cu -2.54 0.00 -0.07", "Cu 0.00 2.54 -0.07", "Cu 0.00 -2.54 -0.07", "Cu 2.54 0.00 -0.07", "Cu 2.52 -2.52 -0.07", "Cu 2.52 2.52 -0.07", "Cu -2.52 -2.52 -0.07", "Cu -2.52 2.52 -0.07", "Cu -1.25 1.25 -1.79"]}}, "as_the_other_functionals_relaxed_it": {"rev-vdW-DF2": {"lattice_longer_by_percent": 1.3, "binding": "No atom of it is within bonding distance of the surface, and it has no ordinary hydrogen bond.", "distance_from_its_N_to_Cu_ang": 2.83}, "vdW-DF2": {"lattice_longer_by_percent": 5.4, "binding": "No atom of it is within bonding distance of the surface, and it has no ordinary hydrogen bond.", "distance_from_its_N_to_Cu_ang": 3.03}}, "orbital_levels_from_the_vacuum_eV": {"about": "An empty level within 1.2 eV of the vacuum is left out.", "r²SCAN+rVV10": {"free_adsorbate": {"highest_filled": -9.03}}}, "runs_below": "They are those on the slab with its adsorbate, and any that ran out of memory. The references' had like inputs, and are left out with their warnings. The first steps were stopped after six on purpose, which the DFT code can call a failure.", "run_times": ["relaxations with a learned potential, and not DFT (68 atoms): 18 s on one shared H100.", "search for poses with the learned potential PET-MAD-S 1.6.0 and D3 (68 atoms): 832 s on 16 vCPUs (AMD EPYC).", "r²SCAN+rVV10 first steps from several poses in the DFT code, 3 runs (68 atoms): 330 to 756 s each on 8 vCPUs (AMD EPYC).", "r²SCAN+rVV10 relaxation, 3 runs (68 atoms): 83 to 815 s each on 8 vCPUs (AMD EPYC, Intel Xeon).", "r²SCAN+rVV10 forces at displaced structures, for vibrations, in the DFT code (68 atoms): 4,729 s on 8 vCPUs (Intel Xeon).", "r²SCAN+rVV10 single point, 4 runs (68 atoms): 270 to 1,325 s each on 16 vCPUs (AMD EPYC, Intel Xeon).", "rev-vdW-DF2 relaxation, 2 runs (68 atoms): 154 to 571 s each on 8 vCPUs (Intel Xeon).", "rev-vdW-DF2 single point, 2 runs (68 atoms): 67 to 133 s each on 16 vCPUs (AMD EPYC, Intel Xeon).", "vdW-DF2 relaxation, 2 runs (68 atoms): 360 to 684 s each on 8 vCPUs (Intel Xeon).", "vdW-DF2 single point, 2 runs (68 atoms): 74 to 121 s each on 16 vCPUs (AMD EPYC, Intel Xeon)."]}